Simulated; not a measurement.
{"formula": "ZrS2", "space_group": "P-3m1", "property": "core-level shift in X-ray photoemission", "of": {"line": "S 2p", "reference": "2H-TaS₂, in space group 194"}, "method": {"name": "r²SCAN without spin–orbit coupling, with a core electron taken out of one atom in a supercell of 54 atoms, and the valence electrons relaxed (ΔSCF). Our own script subtracts the reference crystal's result", "program": "VASP 6.6.1, with our DFT code and pydefect 0.10.1 for a charged supercell's images", "known_error": "In our tests on 31 lines of mostly covalent crystals with a gap and no oxygen or halogen, it missed the measured shifts by 0.3 eV on average, usually too high, and by about 0.9 in diamond, AlN and ZnS, while in ionic oxides most shifts were about 1 eV too high."}, "notes": ["The hole leaves the supercell charged. The screening part includes a correction of +0.23 eV for its periodic images, with the electrons' permittivity of 5.1 to 9.6 that our DFT code gives in r²SCAN.", "Counted from the valence band's top, as the known error's measurements of such crystals are too, a shift tells as much of that top as of the atom's charge. Counted from the Fermi level, as most spectra are, the line would lie higher by up to that top's real distance from the conduction band. The top is r²SCAN's, whose error differs between kinds of state, so a small shift between two crystals with unlike tops may be the functional's.", "A positive shift is a higher binding energy than the reference's. The initial-state part is from the level's depth in the ground state, and the screening part is positive where the hole is screened less well than in the reference. Satellites, vibrations and surfaces are left out.", "The level's depth is from the crystal's own cell, and the screening part from two runs of the supercell with the same settings, with the hole and without. There the hole's atom is a species of its own, and the others may have softer PAW files.", "The reference was calculated at its measured structure.", "The remaining notes are on the crystal's structure and ground state.", "The gap in r²SCAN+rVV10 is typically 20 to 30% too narrow, by our tests."], "structure": {"cell": {"a": 3.674, "c": 5.862}, "sites": [["Zr", "1a", 0, 0, 0], ["S", "2d", "1/3", "2/3", 0.2461]], "relaxed_in": "r²SCAN+rVV10", "starting_structure": "a calculated one from the Materials Project"}, "values": {"binding_energy_from_the_valence_band_top_eV": 160.44, "binding_energy_shift_eV": -0.37, "initial_state_part_eV": -0.83, "screening_part_eV": 0.47, "counted_from": "the valence band's top", "reference_counted_from": "the Fermi level"}, "ground_state": {"method": "r²SCAN+rVV10", "program": "our DFT code", "energy_above_hull_meV_per_atom": 0, "magnetic_order": "none"}, "run_times": {"this_property": ["Our DFT code, r²SCAN DFPT permittivity and Born charges with their ground state (3 atoms, 288 k-points, 288-point k-mesh for the density and further k-points of its own for the field's response): 9 s on 4 vCPUs (AMD EPYC).", "pydefect, image-charge correction: 2 s on 4 vCPUs (AMD EPYC).", "Its runs, timed or not, include those on its reference."]}}